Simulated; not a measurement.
{"formula": "MoFePt6", "space_group": "P4/mmm", "property": "plasma frequency and Fermi velocity", "method": {"name": "r²SCAN", "program": "The DFT code and BoltzTraP2 26.3.1", "known_error": "In our tests on 28 metals, its plasma frequencies missed the measured ones by 13% in the median and were mostly too high, most of all in the magnets Fe and FeSn, at 1.7 and 2.6 times the measured."}, "notes": ["BoltzTraP2 interpolated the bands from 7356 irreducible k-points. The sums over the Fermi surface are at 300 K, without spin–orbit coupling, averaged over magnetic domains. The plasma frequency is Drude's, unscreened. All electrons are taken to have one mean free path λ, which isn't calculated. Correlations that make electrons heavier are left out.", "These are the figures of the magnetic order that is given, and can change much with that order.", "The remaining notes are on the crystal's structure and ground state.", "r²SCAN puts the magnetic metals Cr, Fe and Co too low in energy beside many of their compounds, so one that has been made can seem unstable, most of all where that element is among its competing phases.", "r²SCAN can give a metal moments that are too large, or that the real one lacks, and can choose the wrong order."], "caution": "The crystal's structure or ground state is in some doubt; see the notes after the results.", "values": {"plasma_frequency_eV": 2.87, "rms_fermi_velocity_1e5_m_per_s": 2.43, "resistivity_times_mean_free_path_1e-16_ohm_m2": 16.5, "lowest_plasma_frequency_eV": 2.55, "highest_plasma_frequency_eV": 3.02, "resistivity_times_mean_free_path_along_best_axis_1e-16_ohm_m2": 14.9, "resistivity_times_mean_free_path_along_worst_axis_1e-16_ohm_m2": 20.8}, "structure": {"cell": {"a": 3.914, "c": 7.821}, "sites": [["Mo", "1a", 0, 0, 0], ["Fe", "1b", 0, 0, 0.5], ["Pt", "1c", 0.5, 0.5, 0], ["Pt", "1d", 0.5, 0.5, 0.5], ["Pt", "4i", 0, 0.5, 0.2488]], "relaxed_in": "r²SCAN", "starting_structure": "a calculated one from the Alexandria database"}, "ground_state": {"method": "r²SCAN", "program": "dft", "energy_above_hull_meV_per_atom": 47, "magnetic_order": "antiferromagnetic"}, "notes_on_the_results": {"notes": ["The plasma frequency is 3.02 eV in the ab plane and 2.55 along c, with a root mean square of 2.87. On their own k-mesh, these sums have 0.80 states per eV and atom at the Fermi level.", "The resistivity times λ is 14.9 × 10⁻¹⁶ Ω m² in the ab plane and 20.8 along c, with a harmonic mean of 16.5.", "The remaining notes are on the crystal's structure and ground state.", "In its magnetic order, a distortion strains the crystal by up to 0.5%, which is averaged out in the structure that is given."]}, "run_times": {"this_property": ["r²SCAN single point with band energies, 41 runs (16 atoms, 400 k-points, spin-polarised): from 53 s (bands at 63 k-points) to 2.7 min (bands at 350 k-points) on 16 vCPUs, summing to 65 min.", "BoltzTraP2, band interpolation and Boltzmann transport, 5 runs (16 atoms, 26 bands): from 6 s (63 irreducible k-points) to 57 s (2,673 irreducible k-points) on 4 vCPUs (AMD EPYC), summing to 88 s.", "BoltzTraP2, band interpolation and Boltzmann transport (16 atoms, 26 bands, 7,356 irreducible k-points): 4.5 min on 32 vCPUs (AMD EPYC).", "Together these used 20 vCPU-hours."]}}